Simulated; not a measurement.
{"formula": "Sc3Zn4Ga4", "space_group": "Immm", "property": "plasma frequency and Fermi velocity", "method": {"name": "r²SCAN", "program": "The DFT code and BoltzTraP2 26.3.1", "known_error": "In our tests on 28 metals, its plasma frequencies missed the measured ones by 13% in the median and were mostly too high, most of all in the magnets Fe and FeSn, at 1.7 and 2.6 times the measured."}, "notes": ["BoltzTraP2 interpolated the bands from 511 irreducible k-points. The sums over the Fermi surface are at 300 K, without spin–orbit coupling. The plasma frequency is Drude's, unscreened. All electrons are taken to have one mean free path λ, which isn't calculated. Correlations that make electrons heavier are left out."], "values": {"plasma_frequency_eV": 4.47, "rms_fermi_velocity_1e5_m_per_s": 5.37, "resistivity_times_mean_free_path_1e-16_ohm_m2": 14.8, "lowest_plasma_frequency_eV": 3.77, "highest_plasma_frequency_eV": 5.46, "resistivity_times_mean_free_path_along_best_axis_1e-16_ohm_m2": 10.0, "resistivity_times_mean_free_path_along_worst_axis_1e-16_ohm_m2": 22.0}, "structure": {"cell": {"a": 3.32, "b": 4.262, "c": 26.304}, "sites": [["Sc", "2a", 0, 0, 0], ["Sc", "4j", 0.5, 0, 0.3589], ["Zn", "4i", 0, 0, 0.2608], ["Zn", "4j", 0.5, 0, 0.0927], ["Ga", "4i", 0, 0, 0.4525], ["Ga", "4j", 0.5, 0, 0.1847]], "relaxed_in": "r²SCAN", "starting_structure": "a calculated one from the Alexandria database"}, "ground_state": {"method": "r²SCAN", "program": "dft", "energy_above_hull_meV_per_atom": 54, "magnetic_order": "none"}, "notes_on_the_results": {"notes": ["The plasma frequency is 5.46 eV along a, 3.98 along b and 3.77 along c, with a root mean square of 4.47. On their own k-mesh, these sums have 0.45 states per eV and atom at the Fermi level.", "The resistivity times λ is 10.0 × 10⁻¹⁶ Ω m² along a, 17.5 along b and 22.0 along c, with a harmonic mean of 14.8."]}, "run_times": {"this_property": ["r²SCAN single point with band energies, 5 runs (11 atoms, 288 k-points): from 11 s (bands at 89 k-points) to 24 s (bands at 320 k-points) on 16 vCPUs (AMD EPYC), summing to 90 s.", "BoltzTraP2, band interpolation and Boltzmann transport, 3 runs (11 atoms, 6 bands): from 10 s (89 irreducible k-points) to 16 s (206 irreducible k-points) on 4 vCPUs (Intel Xeon), summing to 41 s.", "Together these used 27 vCPU-minutes."]}}